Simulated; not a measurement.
{"title": "Infrared bands before and after a step. Ge₂H₆(g) → GeH₃* + GeH₃*, at an adatom and the nearest rest atom (bare Si and bare Si) on Si(111)-2×2 with adatoms", "sort": "dissociative adsorption", "process": "epitaxy on Si from the vapour, or its doping, pretreatment or contamination", "equation": "Ge₂H₆(g) → GeH₃* + GeH₃*", "surface": "Si(111)-2×2 with adatoms: one adatom over a second-layer atom (the T4 site) and one rest atom in each 2×2 unit, as a model of the clean face's larger reconstruction. It is clean. The site is an adatom and the nearest rest atom (Si and Si), which are bare. In the equation, * marks a group on the surface.", "molecules": ["digermane"], "series": [{"series": "dissociative adsorption, as the reaction changes (crystal: Si; face: (111)-2×2 with adatoms; cover of the other sites: none; at an adatom and the nearest rest atom (bare Si and bare Si))", "what_changes": "the reaction", "here": "Ge₂H₆(g) → GeH₃* + GeH₃*"}, {"series": "dissociative adsorption, as the crystal changes (reaction: Ge₂H₆(g) → GeH₃* + GeH₃*; face: (111)-2×2 with adatoms; cover of the other sites: none; site: an adatom and the nearest rest atom)", "what_changes": "the crystal", "here": "Si, at an adatom and the nearest rest atom (bare Si and bare Si)"}], "method": {"structures": "The slab has 8 atomic layers, and was built at the bulk's r²SCAN+rVV10 lattice constants. Its lowest two layers are held, as is the underside's ending of H. The top's reconstruction and cover were chosen, and weren't tested against others. A learned potential (or in a few steps a rule) proposed the step's product, and r²SCAN+rVV10 in our DFT code relaxed it and the surface before the step. Lower forms may exist. The periodic cell is 13.31 by 13.31 Å at 60°, with about 10 Å of vacuum along z. For this record each method relaxed all but the 36 held atoms again, in that same cell, by our quasi-Newton optimiser on VASP's forces, to 0.015 eV/Å unless a doubt says otherwise.", "dft": "Plane-wave PAW DFT in VASP 6.6.1, with a cutoff of 520 eV, a 2×2 mesh of k-points shifted from Γ by 0.5 and 0.5 of a step, Gaussian smearing of 0.02 eV, a dipole correction, and no spin unless a note says so. A value is r²SCAN+rVV10's unless it names another method.", "vibrations": "Each method's force constants are from central differences of its forces, at ±0.03 Å, or ±0.015 Å for an H on C, N, O, F or another H. Only the atoms whose positions are listed move: the added and the reacting groups, some other groups whose bond to H the step stretches, shortens or turns, and some of the atoms that hold them. The others are held in place, and atoms that a translation of the slab relates share their constants.", "bands": "A band gathers nearby modes with one assignment, and gives their summed intensity and their mean wavenumber, weighted by the intensities of r²SCAN+rVV10's modes. Another method's modes, and those with every moving H replaced by D, are matched by overlap, and left out where that is poor. Modes under 300 cm⁻¹ aren't given, nor the slab's own, nor most that are dark because like groups move out of phase. A band's coupling is the kinetic energy that the held neighbours would have as free masses, as a share of its own. It's stated from 4%, where the band is less sure, and the band is left out from 8%, or from 30% for a ligand's own motion. Some that are given still lie among the slab's own phonons, and would mix with them.", "assignments": "Our code makes the assignments, by each bond's share of the potential energy and the bends' kinetic energies. Shares are rough for bends, and for bonds in a ring or a bridge, so a name with a share under half is unsure too. “On” lists a group's bonded neighbours, and a dash says nothing of a bond's order. Symmetric and antisymmetric compare a bridge's bonds to like atoms, and otherwise the like bonds of the atom that is named first. A force constant is the Cartesian one between the bond's two atoms, along the bond, and not a valence one.", "intensities": "An intensity is the usual double-harmonic one, per mole of cells, for only the named directions of the field. The normal one is from the slope of the whole cell's dipole, so it includes the slab's screening, and is that for a field in the vacuum. That slope is found from the forces in fields of ±0.1 V/Å. The in-plane one sums both directions, from PBEsol's Born charges by perturbation theory, with no dipole correction. These are rough on so few k-points, and what their sum misses zero by is taken off the slab's own heavy atoms. ", "anharmonicity": "“With anharmonicity” is an estimate for stretches of H, which takes each bond as a Morse oscillator whose exponent is from DFT's forces at ±0.06 Å, with one exponent for all of a carbon's H. It's rough for hydrogen-bonded groups."}, "known_errors": ["Against 31 measured bands of groups on semiconductors, r²SCAN+rVV10's wavenumbers (with anharmonicity for stretches of H, and otherwise harmonic) are a median 0.6% off, or 12 cm⁻¹, with 12 too high. 30 are within 6%, and the worst is 7% off. Of 23 differences of 20 cm⁻¹ or more between like bands, 23 have the right sign, and their median error is 30%. That passed our marks, which were a median of 2.5%, nine in ten within 6%, four signs in five, and differences to 50%.", "Intensities weren't checked on surfaces. In 21 measured bands of 8 small gases, r²SCAN+rVV10's are a median 18% off, and lie between 0.7 and 1.6 times the measured ones, which are themselves unsure by 10 to 20%.", "On 10 structures, letting one more shell of atoms move moved the bands above 1200 cm⁻¹ by a median of under 0.1% (at most 0.9%), and moved or split the lower ones by a median 0.7% (at most 7.4%). The former's intensities of over 10 km/mol changed by a median of under 1% (at most 87%).", "On 10 structures, a cutoff of 800 eV with finer grids (or on a metal a finer k-mesh and semicore shells) moved the bands above 1200 cm⁻¹ by a median 0.4% (at most 0.9%), and moved or split the lower ones by a median 0.2% (at most 2.1%). The former's intensities of over 10 km/mol changed by a median 3% (at most 25%).", "Wavenumbers are unscaled, and are for this one structure at rest, with its periodic images moving in phase. Overtones, Fermi resonances, line widths, temperature, other conformers and sites, and coupling to groups that are held are all left out."], "after_the_step": {"moving_atoms": "Ge₂Si₂H₆", "modes_given": "18 of 30", "bands": [{"assignment": "antisymmetric Ge–H stretch of GeH₃ on Si", "at": "Ge112 Ge113", "modes": 4, "harmonic_per_cm": {"r²SCAN+rVV10": 2133, "rev-vdW-DF2": 2055, "PBEsol": 2079}, "range_per_cm": [2128, 2143], "with_anharmonicity_per_cm": 2055, "harmonic_with_D_per_cm": 1521, "normal_intensity_km_per_mol": {"r²SCAN+rVV10": 0.7, "rev-vdW-DF2": 0.7, "PBEsol": 0.3}, "in_plane_intensity_km_per_mol": {"PBEsol": 610}, "bond_Å": {"r²SCAN+rVV10": 1.53, "rev-vdW-DF2": 1.543, "PBEsol": 1.537}, "force_constant_eV_per_Å2": 15.6}, {"assignment": "symmetric Ge–H stretch of GeH₃ on Si", "at": "Ge112 Ge113", "modes": 2, "harmonic_per_cm": {"r²SCAN+rVV10": 2118, "rev-vdW-DF2": 2035, "PBEsol": 2057}, "range_per_cm": [2109, 2120], "with_anharmonicity_per_cm": 2040, "harmonic_with_D_per_cm": 1501, "normal_intensity_km_per_mol": {"r²SCAN+rVV10": 82, "rev-vdW-DF2": 82, "PBEsol": 71}, "in_plane_intensity_km_per_mol": {"PBEsol": 12}, "bond_Å": {"r²SCAN+rVV10": 1.53, "rev-vdW-DF2": 1.543, "PBEsol": 1.538}, "force_constant_eV_per_Å2": 15.6}, {"assignment": "antisymmetric deformation of GeH₃ on Si", "at": "Ge112 Ge113", "modes": 4, "harmonic_per_cm": {"r²SCAN+rVV10": 874, "rev-vdW-DF2": 844, "PBEsol": 837}, "range_per_cm": [871, 878], "harmonic_with_D_per_cm": 621, "normal_intensity_km_per_mol": {"r²SCAN+rVV10": 0.1, "rev-vdW-DF2": 0.2, "PBEsol": 0.0}, "in_plane_intensity_km_per_mol": {"PBEsol": 190}}, {"assignment": "umbrella of GeH₃ on Si", "at": "Ge112 Ge113", "modes": 2, "harmonic_per_cm": {"r²SCAN+rVV10": 772, "rev-vdW-DF2": 749, "PBEsol": 736}, "range_per_cm": [759, 777], "harmonic_with_D_per_cm": 554, "normal_intensity_km_per_mol": {"r²SCAN+rVV10": 210, "rev-vdW-DF2": 200, "PBEsol": 180}, "in_plane_intensity_km_per_mol": {"PBEsol": 6.3}}, {"assignment": "rock of GeH₃ on Si", "at": "Ge112 Ge113", "mixed_with": "motion of the slab's own bonds (17%)", "modes": 4, "harmonic_per_cm": {"r²SCAN+rVV10": 449, "rev-vdW-DF2": 432, "PBEsol": 430}, "range_per_cm": [446, 474], "harmonic_with_D_per_cm": 346, "normal_intensity_km_per_mol": {"r²SCAN+rVV10": 0.0, "rev-vdW-DF2": 0.0, "PBEsol": 0.6}, "in_plane_intensity_km_per_mol": {"PBEsol": 14}}, {"assignment": "Si–Ge stretch of GeH₃ on Si", "at": "Ge112 Ge113", "share_percent": 63, "mixed_with": "motion of the slab's own bonds (37%)", "coupling_percent": 8, "modes": 2, "harmonic_per_cm": {"r²SCAN+rVV10": 434, "rev-vdW-DF2": 420, "PBEsol": 427}, "range_per_cm": [404, 435], "harmonic_with_D_per_cm": 433, "normal_intensity_km_per_mol": {"r²SCAN+rVV10": 4.4, "rev-vdW-DF2": 4.3, "PBEsol": 3.8}, "in_plane_intensity_km_per_mol": {"PBEsol": 0.9}, "bond_Å": {"r²SCAN+rVV10": 2.383, "rev-vdW-DF2": 2.398, "PBEsol": 2.384}, "force_constant_eV_per_Å2": 8.3}], "agreement": "rev-vdW-DF2's wavenumbers lie a mean 3.5% below r²SCAN+rVV10's, and it agrees on the order of 1 of 1 pair of bands 20 to 200 cm⁻¹ apart. PBEsol's wavenumbers lie a mean 3.4% below r²SCAN+rVV10's, and it agrees on the order of 1 of 1 pair of bands 20 to 200 cm⁻¹ apart.", "positions_Å": "Si3 5.55 1.92 16.50; Si110 9.99 1.93 17.83; Ge112 5.60 1.94 18.88; Ge113 10.04 1.94 20.21; H114 8.62 1.92 20.79; H115 10.78 0.70 20.72; H116 10.76 3.19 20.71; H117 6.32 0.70 19.40; H118 4.18 1.95 19.45; H119 6.34 3.18 19.38"}, "difference_spectrum": {"about": "r²SCAN+rVV10's harmonic spectrum of the moving groups alone, after the step less before, for a field along the normal, with Gaussian lines 20 cm⁻¹ wide at half height. These are its largest peaks above 950 cm⁻¹ that come from the bands given, each as the km/mol of one line of the same height. A band that only shifts makes a loss beside a gain, though one of the two can be too low or too weak to be listed. Gases aren't included. Nor are any groups that were held, whose intensities can change by as much or more, as an adsorbate screens or turns them.", "peaks": [{"per_cm": 2119, "gain": 76, "mostly": "symmetric Ge–H stretch of GeH₃ on Si"}]}, "notes": ["No bands were calculated before the step, where the reacting site has only bare atoms."], "run_times": ["r²SCAN+rVV10 relaxation in VASP, after a rough warm-up in PBEsol (119 atoms): 2,079 s on 32 vCPUs (Intel Xeon).", "r²SCAN+rVV10 force constants and dipole derivatives by finite differences in VASP, after a rough warm-up in PBEsol, 3 runs (119 atoms): 9,455 to 14,101 s each on 32 vCPUs (AMD EPYC, Intel Xeon).", "r²SCAN+rVV10 forces in two fields along the normal in VASP, after a rough warm-up in PBEsol (119 atoms): 2,447 s on 32 vCPUs (Intel Xeon).", "rev-vdW-DF2 relaxation in VASP, after a rough warm-up in PBEsol (119 atoms): 1,742 s on 16 vCPUs (Intel Xeon).", "rev-vdW-DF2 force constants and dipole derivatives by finite differences in VASP, after a rough warm-up in PBEsol, 2 runs (119 atoms): 11,499 to 16,355 s each on 16 vCPUs (AMD EPYC, Intel Xeon).", "rev-vdW-DF2 forces in two fields along the normal in VASP, after a rough warm-up in PBEsol (119 atoms): 1,570 s on 16 vCPUs (AMD EPYC).", "PBEsol relaxation in VASP, after a rough warm-up in PBEsol (119 atoms): 811 s on 16 vCPUs (AMD EPYC).", "PBEsol force constants and dipole derivatives by finite differences in VASP, after a rough warm-up in PBEsol, 2 runs (119 atoms): 5,688 to 8,992 s each on 16 vCPUs (AMD EPYC, Intel Xeon).", "PBEsol Born charges by perturbation theory in VASP, after a rough warm-up in PBEsol (119 atoms): 5,893 s on 16 vCPUs (AMD EPYC).", "PBEsol forces in two fields along the normal in VASP, after a rough warm-up in PBEsol (119 atoms): 1,066 s on 16 vCPUs (AMD EPYC)."]}